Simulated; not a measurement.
{"film": "amorphous In–Ga–Zn oxide (In:Ga:Zn = 3:1:1)", "defect": "one added H", "method": "Plane-wave PAW DFT in VASP 6.6.1, with the potentials In_d, Ga_d_GW, Zn, O and H, at 450 eV, in a periodic amorphous cell of about 72 metal atoms, made self-consistent at the one k-point (¼, ¼, ¼). Each run begins with a rough one in PBEsol, which in a charged cell gives a BRMIX warning, as it starts from neutral atoms. Every run is a single point at a structure that r²SCAN relaxed in our DFT code, in a cell that a learned potential had quenched. A defect's structure is a minimum from a search about one site. It needn't be the lowest there, nor its charge the stable one. The cell has one defect for about 100 O, and a uniform background cancels any charge. Its O are matched to the perfect film's by the least movement, which also names any vacant site, and a distance from the defect is from the nearest of that site and its H. r²SCAN and LAK are meta-GGAs, and HSE06 is a screened hybrid. A quadrupole coupling, as NMR sees it, is C_Q = eQV_zz/h, where V_zz is the largest principal value in size of the electric field gradient at the nucleus, with the atoms at rest and no spin. η is that tensor's asymmetry, from 0 to 1, and near 1 the sign of C_Q means little. Q is 2.85783 for ²H, −25.58 for ¹⁷O, 772 for ¹¹⁵In, 107 for ⁷¹Ga and 122 for ⁶⁷Zn, in mb (Pyykkö, Mol. Phys. 116, 1328, 2018), the last good to 8%. The cores are frozen, so their polarisation is left out. The atoms described are any H, any hydroxyl's O, the nearest metal to any H on metal and, where electrons are trapped, the nearby metal or pair of metals whose spheres gain most s electrons in r²SCAN. Beside an H, those must also match the metals that hold the electrons in our DFT code. If that leaves no O or no metal, the most changed one is added, which is that within 4 Å whose 1s level the defect moves most, up or down. In, Ga and Zn count as bonded to O within 2.65, 2.35 and 2.5 Å, and to H within 2.45, 2.2 and 2.25, and H to O within 1.3.", "film's_making": "The film is modelled by 8 cubic, periodic and stoichiometric cells of 168 atoms, with no surface and no hydrogen of their own. A learned potential cooled each from a melt, at 10 K/ps from 1,900 to 700 K, at no pressure. r²SCAN relaxed the cells to zero pressure, though a cube keeps a shear stress of about 1 GPa, and aged them: it put a vacancy (neutral, and +2) or a proton at each O, or a hydride beside each metal atom, relaxed, undid that and relaxed again, and kept any form that was over 0.04 eV lower with no O–O or metal–metal bond. A wider search can still find lower ones. A sputtered or ALD film isn't made so, and its structure may differ.", "known_errors": "Against PySCF's r²SCAN with all electrons in 11 small molecules, the gradients at In, Ga and Zn were on average 10 to 12% too small with the usual potentials, and 2 to 4% with semicore ones, which free the next s and p shells. With either they were about 4% too small at O, and 3% too large at H. In four cells of amorphous InGaZnO₄, semicore potentials raised In's by 10%, Ga's by 9% and Zn's by 4%. No value here is corrected for that. In five defects' cells with the usual potentials, a cutoff of 600 eV or four k-points moved an element's in r²SCAN by under 1% on average. No larger cell was tried, and no second code has repeated a film.", "lab_check": "Against seven measured couplings of Zn, Ga and O in crystalline oxides and hydroxides, r²SCAN's median miss was 20%, which misses our bar of 15%, LAK's 20% and HSE06's 18%. r²SCAN's were 20 to 26% too small at three Ga, 43% at the one Zn, and up to 17% too large at three O. With semicore potentials, which we tried afterwards, its median miss was 18%. We found none at In or H, or in a film.", "series": "Quadrupole couplings: added H atoms in amorphous In–Ga–Zn oxide (In:Ga:Zn = 3:1:1)", "cell": {"name": "cell 3, site 136", "atoms_with_no_defect": "In42 Ga14 Zn14 O98", "side_Å": 13.0, "film's_density_g/cm³": 6.27}, "charge": "−1", "hydrogen_is": "H on metal", "atoms_within_4_Å_of_the_defect_or_described_below,_by_their_numbers_in_this_cell,_xyz_in_Å": "H 168: 0.00 0.00 0.00; In 37: -1.48 -0.47 0.92; In 10: 1.01 1.59 1.07; O 141: 2.25 -0.10 0.98; O 136: -0.79 1.35 2.23; O 73: -2.59 1.04 -0.27; O 160: 0.50 2.71 -0.54; O 167: -2.30 -1.65 -0.68; Ga 55: 2.51 -1.50 -0.16; In 25: -1.33 2.31 -1.42; O 116: 1.82 -1.93 -1.75; O 90: -1.04 -2.19 2.08; O 140: -1.59 0.83 -3.04; O 70: 2.85 1.10 -1.82; Zn 58: -3.31 -0.31 -1.57; O 124: 1.89 1.40 3.04; Ga 42: -1.70 -3.17 -1.42; In 3: 0.27 -3.62 1.46; O 115: 2.25 -3.08 0.92; O 135: -3.23 -0.67 2.14; Ga 50: 0.04 0.97 3.85", "about_this_form": ["This form came from a search for H on metal, which usually isn't the lowest at this charge: in r²SCAN a hydroxyl beside a metal–metal bond is often lower.", "The film doesn't go back once this defect is undone, so its changes include a lasting rearrangement."], "nuclei": [{"nucleus": "²H of atom 168", "is": "an H on metal", "neighbours_(and_how_many_O_each_metal_has)": "In at 1.80 Å (5 O), In at 2.17 Å (5 O); nearest O at 2.46 and 2.72 Å", "C_Q_MHz": {"r²SCAN": 0.043, "LAK": 0.045, "HSE06": 0.044}, "η": {"r²SCAN": 0.37, "LAK": 0.37, "HSE06": 0.37}}, {"nucleus": "¹⁷O of atom 124", "is": "the most changed O within 4 Å", "neighbours_(and_how_many_O_each_metal_has)": "Ga at 1.88 Å (5 O), Ga at 2.06 Å (5 O), Zn at 2.16 Å (5 O), In at 2.16 Å (5 O)", "from_the_defect_Å": 3.84, "in_the_perfect_film": "Ga at 1.83 Å (4 O), Ga at 2.06 Å (5 O), In at 2.07 Å (5 O)", "moved_from_there_Å": 0.33, "in_the_perfect_film_in_r²SCAN": {"C_Q_MHz": 4.72, "η": 0.33}, "C_Q_MHz": {"r²SCAN": 2.62, "LAK": 2.57, "HSE06": 2.67}, "η": {"r²SCAN": 0.82, "LAK": 0.78, "HSE06": 0.85}}, {"nucleus": "¹¹⁵In of atom 37", "is": "the nearest metal to an H on metal", "neighbours": "O at 2.12, 2.14, 2.15, 2.22 and 2.34 Å; H at 1.80 Å; nearest metal Zn at 3.10 Å", "from_the_defect_Å": 1.8, "in_the_perfect_film": "O at 2.11, 2.12, 2.20, 2.22, 2.23 and 2.25 Å; nearest metal Zn at 3.13 Å", "moved_from_there_Å": 0.14, "in_the_perfect_film_in_r²SCAN": {"C_Q_MHz": -85, "η": 0.77}, "C_Q_MHz": {"r²SCAN": -245, "LAK": -245, "HSE06": -257}, "η": {"r²SCAN": 0.48, "LAK": 0.49, "HSE06": 0.48}}], "other_atoms_within_4_Å": {"columns": "the atom (and its neighbours), its distance from the defect in Å, C_Q in MHz in the perfect film in r²SCAN, the same here in r²SCAN, LAK and HSE06, and η here in r²SCAN", "rows": ["In 10 (5 O and 1 H, was 5 O) 2.17 -348 294 -292 -310 1.00", "O 141 (InGa2, was In2Ga) 2.46 5.96 5.08 4.75 5.28 0.63", "O 136 (In3Ga) 2.72 2.70 1.86 1.85 1.84 0.33", "O 73 (In3Zn) 2.80 2.18 -2.08 -2.02 2.17 0.95", "O 160 (In4) 2.81 3.82 3.98 3.70 4.19 0.66", "O 167 (InGaZn) 2.91 4.41 4.34 3.97 4.53 0.91", "Ga 55 (4 O) 2.93 19.4 -24.2 -24.2 -25.2 0.74", "In 25 (5 O, was 6 O) 3.02 224 210 210 220 0.20", "O 116 (Ga2) 3.18 -5.12 -6.15 -5.81 -6.37 0.35", "O 90 (In3) 3.19 5.03 5.06 4.63 5.32 0.28", "O 140 (In2Ga, was In2GaZn) 3.53 3.93 4.31 3.98 4.53 0.15", "O 70 (In2Ga) 3.55 4.42 4.50 4.20 4.70 0.67", "Zn 58 (4 O, was 5 O) 3.68 43.5 48.2 49.3 48.4 0.36", "Ga 42 (4 O) 3.87 -15.5 -18.1 -18.0 -19.0 0.53", "In 3 (4 O) 3.91 221 210 206 223 0.30", "O 115 (In2GaZn) 3.93 1.63 -2.07 -1.95 -2.16 0.85", "O 135 (In4) 3.93 1.91 1.49 1.35 1.59 0.83", "Ga 50 (5 O) 3.97 16.3 15.7 15.9 16.3 0.54"]}, "run_times": ["r²SCAN ground state, with core levels and field gradients, in VASP, 2 runs (168 to 169 atoms): 531 to 773 s each on 16 vCPUs (AMD EPYC, Intel Xeon).", "LAK ground state, with core levels and field gradients, in VASP (169 atoms): 1,062 s on 16 vCPUs (AMD EPYC).", "HSE06 ground state, with core levels and field gradients, in VASP (169 atoms): 4,264 s on 16 vCPUs (AMD EPYC)."]}